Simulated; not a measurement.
{"formula": "Zr3O3N2", "space_group": "Cmc2_1", "property": "refractive index and optical absorption", "method": {"name": "r²SCAN by independent particles, moved to HSE06's gap, without excitons, local fields, phonons or spin–orbit coupling", "program": "dft", "known_error": "In our tests on 54 crystals with direct gaps over 1.2 eV, it missed the refractive index measured below the gap by 3% on average, while Abbe numbers were about a quarter too high, and absorption near the edge was often only half the measured."}, "notes": ["Coordinates of k are in the reciprocal axes of the conventional cell.", "The remaining notes are on the crystal's structure and ground state.", "The gap in r²SCAN is typically 20 to 30% too narrow, by our tests."], "values": {"refractive_index_at_long_wavelengths": 2.26, "electronic_permittivity": 5.1, "refractive_index_at_589_nm": 2.34, "refractive_index_at_589_nm_by_polarisation": {"along a": 2.26, "along b": 2.41, "along c": 2.34}, "birefringence_at_long_wavelengths": 0.136, "birefringence_at_589_nm": 0.151, "abbe_number": 22, "onset_of_direct_absorption_at_1_per_μm_eV": 4.17, "onset_above_band_gap_eV": 0.08, "onset_of_direct_absorption_at_10_per_μm_eV": 4.55, "direct_absorption_at_589_nm_per_μm": 0, "efficiency_of_an_ideal_solar_cell_0.5_μm_thick_by_direct_absorption_percent": 0.0}, "structure": {"cell": {"a": 3.966, "b": 10.741, "c": 10.794}, "sites": [["Zr", "4a", 0, 0.1352, 0], ["Zr", "4a", 0, 0.1372, 0.3839], ["Zr", "4a", 0, 0.1841, 0.69], ["O", "4a", 0, 0.0433, 0.822], ["O", "4a", 0, 0.245, 0.1793], ["O", "4a", 0, 0.308, 0.5203], ["N", "4a", 0, 0.048, 0.5524], ["N", "4a", 0, 0.2924, 0.8636]], "relaxed_in": "r²SCAN", "starting_structure": "a calculated one from the Materials Project"}, "ground_state": {"method": "r²SCAN", "program": "dft", "energy_above_hull_meV_per_atom": 67, "magnetic_order": "none"}, "notes_on_the_results": {"notes": ["Every transition is moved up by 0.87 eV, which makes the least direct gap 4.16 eV, as in HSE06. The band gap in HSE06 is 4.08 eV, and without phonons nothing is absorbed between the two.", "The transition across r²SCAN's least direct gap, at a point near k = (0, 0.86, 0), is weak: its Kane energy 2|p|²/m is 0.56 eV, as a mean over polarisations (1.7 along a, 0.00 along b and 0.00 along c). The first transition at that point whose mean Kane energy is 1 eV or more lies 0.58 eV higher.", "Some polarisation reaches 1 per μm at 4.16 eV, and at 4.39 eV all of them do, a spread of 0.22 eV. By axis, it is first reached at 4.16 eV along a, 4.39 eV along b and 4.35 eV along c.", "Up to 11 eV, the mean ε₂, smoothed, has peaks of 7.4 at 5.8 eV and 6.4 at 9.9 eV.", "The onsets share the error of HSE06's gap. In our tests on crystals other than halides to which it gave 4 to 6 eV, HSE06 missed 14 measured band gaps by 0.4 eV on average, nearly always too narrow, and 28 edges of absorption by as much, either way.", "The remaining notes are on the crystal's structure and ground state.", "Another structure of this formula, one from the Materials Project in space group Cm, lies 64 meV per atom below the crystal."]}, "run_times": {"this_property": ["HSE06 single point with band energies (16 atoms, 24 k-points, bands at 10 k-points): 33 s on 16 vCPUs (AMD EPYC).", "r²SCAN single point with independent-particle optics, 2 runs (16 atoms, 80 k-points): 29 s (1 k-point for the optics, 56 empty bands) and 4.6 min (80 empty bands) on 4 vCPUs (AMD EPYC).", "Together these used 29 vCPU-minutes."]}}